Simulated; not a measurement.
{"formula": "Gd2Hf2O7", "space_group": "Fd-3m", "property": "magnetic ordering temperature, exchange couplings and magnons", "method": {"name": "r²SCAN fit to collinear orders' energies, with a classical Monte Carlo", "program": "The DFT code and UppASD 6.0.2", "known_error": "Our tests had too few crystals with such spins to give its error."}, "notes": ["These values belong to the calculated collinear order, which may well not be the real one, and another order would have others.", "The couplings are from the energies of collinear orders, with the relaxed crystal held. 10 runs were made, in cells of up to 44 atoms. The k-meshes have 25 to 27 points.", "The model leaves out anisotropy, which can hold a collinear order against a small gain.", "The Curie–Weiss temperature is much rougher than an ordering temperature, and can have the wrong sign where couplings compete.", "A coupling's neighbours are the number of such pairs that an atom of its first site has, on average.", "With the same couplings, quantum spins S would have mean-field and Curie–Weiss temperatures (S + 1)/S times as large as these classical ones.", "The model leaves out the spins' dipolar energy, which matters where they order at a few kelvin.", "The values leave out spin–orbit coupling.", "The remaining notes are on the crystal's structure and ground state.", "The gap in r²SCAN is typically 20 to 30% too narrow, by our tests.", "r²SCAN can choose the wrong magnetic order, or give one to a crystal that really has none."], "caution": "Some of these results are doubtful; see the notes after them.", "structure": {"origin_choice": 2, "cell": {"a": 10.536}, "sites": [["Gd", "16c", 0, 0, 0], ["Hf", "16d", 0.5, 0.5, 0.5], ["O", "8a", 0.125, 0.125, 0.125], ["O", "48f", 0.4139, 0.125, 0.125]], "relaxed_in": "r²SCAN", "starting_structure": "a calculated one from the Materials Project"}, "values": {"neel_temperature_K": null, "mean_field_temperature_K": null, "curie_weiss_temperature_K": -13, "model_keeps_the_order": false, "magnon_bandwidth_meV": null, "mean_spins_with_what_they_induce_μB": {"Gd": 7.0}, "chief_couplings": [{"pair": "Gd–Gd", "distance_Å": 3.73, "neighbours": 6, "spins": "67% opposed", "J_meV": -0.56}, {"pair": "Gd–Gd", "distance_Å": 6.45, "neighbours": 12, "spins": "67% opposed", "J_meV": 0.0}, {"pair": "Gd–Gd", "distance_Å": 7.45, "neighbours": 6, "spins": "parallel", "J_meV": -0.01}]}, "ground_state": {"method": "r²SCAN", "program": "dft", "energy_above_hull_meV_per_atom": 0, "magnetic_order": "antiferromagnetic"}, "notes_on_the_results": {"notes": ["They are fitted to E = −Σ J e·e over pairs of unit vectors, so a positive J favours parallel spins. There are 4 couplings, out to 7.5 Å, which take in those of longer bonds. Of the couplings, 1 is too small to tell from none, and taken as none. The fit misses the energies by 0.00 meV per spin, where those energies span 2.3 meV per spin. One of the orders lies 0.06 meV per spin below the calculated order.", "All of one atom's couplings add up to: Gd +1.04 meV. In such a sum each counts as positive where it favours this order. In the model, parallel spins lie 2.2 meV per spin above this order, with the structure held.", "Cooled in UppASD, the model ends in a spiral or canted state, 0.06 meV per spin below this order. That gain is 10.4% of the cooled state's energy. In that state the Gd–Gd pairs at 3.73 Å that are opposed in this order have a mean cosine of −0.50, and the Gd–Gd pairs at 3.73 Å that are parallel in this order have a mean cosine of 0.00.", "In a classical Monte Carlo (UppASD) the cooled state orders at 0.16 K, against 4.5 K in mean field. Since that state isn't the collinear order that was calculated, neither of its temperatures is given as a value. Many other orders have almost the same energy, and the order in which the simulated sample began may only be frozen in, so the Monte Carlo's figure is an upper bound."]}, "run_times": {"this_property": ["r²SCAN single point, 3 runs (22 atoms, 3×3×3 k-mesh, spin-polarised): 14 to 25 s each on 4 vCPUs (AMD EPYC), summing to 57 s.", "r²SCAN single point, 7 runs (44 atoms, spin-polarised): from 14 s (25 k-points) to 38 s (3×3×3 k-mesh) on 16 vCPUs, summing to 2.6 min.", "UppASD, classical Heisenberg Monte Carlo temperature scan with the model's ground state (4 spins and 48 couplings per cell, supercells of some thousands of spins): 42 s on 16 vCPUs (AMD EPYC).", "Together these used 57 vCPU-minutes."]}}